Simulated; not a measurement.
{"formula": "Zr2Pd3Ag", "space_group": "P4mm", "property": "plasma frequency and Fermi velocity", "method": {"name": "r²SCAN", "program": "The DFT code and BoltzTraP2 26.3.1", "known_error": "In our tests on 28 metals, its plasma frequencies missed the measured ones by 13% in the median and were mostly too high, most of all in the magnets Fe and FeSn, at 1.7 and 2.6 times the measured."}, "notes": ["BoltzTraP2 interpolated the bands from 192 irreducible k-points. The sums over the Fermi surface are at 300 K, without spin–orbit coupling. The plasma frequency is Drude's, unscreened. All electrons are taken to have one mean free path λ, which isn't calculated. Correlations that make electrons heavier are left out."], "structure": {"cell": {"a": 3.48, "c": 8.705}, "sites": [["Zr", "1a", 0, 0, 0], ["Zr", "1b", 0.5, 0.5, 0.4818], ["Pd", "1a", 0, 0, 0.3245], ["Pd", "1a", 0, 0, 0.6506], ["Pd", "1b", 0.5, 0.5, 0.1465], ["Ag", "1b", 0.5, 0.5, 0.8165]], "relaxed_in": "r²SCAN", "starting_structure": "a calculated one from the Open Quantum Materials Database"}, "values": {"plasma_frequency_eV": 4.06, "rms_fermi_velocity_1e5_m_per_s": 6.02, "resistivity_times_mean_free_path_1e-16_ohm_m2": 18.4, "lowest_plasma_frequency_eV": 3.49, "highest_plasma_frequency_eV": 4.31, "resistivity_times_mean_free_path_along_best_axis_1e-16_ohm_m2": 16.1, "resistivity_times_mean_free_path_along_worst_axis_1e-16_ohm_m2": 26.0}, "ground_state": {"method": "r²SCAN", "program": "dft", "energy_above_hull_meV_per_atom": 0, "magnetic_order": "none"}, "notes_on_the_results": {"notes": ["The plasma frequency is 4.31 eV in the ab plane and 3.49 along c, with a root mean square of 4.06. On their own k-mesh, these sums have 0.30 states per eV and atom at the Fermi level.", "The resistivity times λ is 16.1 × 10⁻¹⁶ Ω m² in the ab plane and 26.0 along c, with a harmonic mean of 18.4."]}, "run_times": {"this_property": ["r²SCAN single point with band energies, 3 runs (6 atoms, 384 k-points): from 17 s (bands at 84 k-points) to 40 s (bands at 320 k-points) on 4 vCPUs (AMD EPYC), summing to 78 s.", "BoltzTraP2, band interpolation and Boltzmann transport, 2 runs (6 atoms, 3 bands): 4 s (84 irreducible k-points) and 4 s (192 irreducible k-points) on 4 vCPUs (AMD EPYC).", "Together these used 5.7 vCPU-minutes."]}}